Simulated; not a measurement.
{"formula": "VRu2Ir", "space_group": "Amm2", "property": "magnetic ground state among collinear orders", "method": {"name": "r²SCAN", "program": "dft", "known_error": "On metals of V to Ni other than oxides and halides in our tests, it told rightly whether a magnet has a net moment or is an antiferromagnet in 82 of 96, made strong magnets' net moments 14% too large on average, and gave moments to 13 of 22 that have no magnetic order. Its competing phases and elements may have used any of our builds. Put on one zero, their energies agreed within 0.13 meV per atom in nine of ten, but about one magnetic run in fifty ended in another state."}, "notes": ["The moments are spins alone, and a site's is that within a sphere whose radius is about 0.4 of its atom's shortest bond.", "A label such as V1 counts that element's sites, in the structure's order.", "The values with spin–orbit coupling rest on a further run, with no atom moved and the spins started along c. All the others leave it out.", "The polarisation is averaged over about 0.1 eV.", "Moments that are too large can reverse the polarisation's sign, as they do in iron.", "In our tests r²SCAN made most magnetic metals' net moments too large, a few by over half. A weak moment can be several times too large, and even a large one may not be real."], "caution": "Some of these results are doubtful; see the notes after them.", "values": {"magnetic_order": "ferromagnetic", "kind_of_order_is_decided_in_this_method": true, "net_moment_μB_per_formula_unit": 0.29, "magnetisation_T": 0.063, "site_moments_μB": {"V1": 0.6, "V2": 0.58, "Ru1": -0.2, "Ru2": -0.14, "Ru3": -0.16, "Ir": -0.08}, "spin_polarisation_at_fermi_level_percent": 2, "with_spin_orbit": {"sizes_of_spin_moments_μB": {"V": 0.58, "Ru": 0.14}, "net_spin_moment_μB_per_formula_unit": 0.34}, "without_it_on_the_same_k_points": {"sizes_of_spin_moments_μB": {"V": 0.61, "Ru": 0.15}, "net_spin_moment_μB_per_formula_unit": 0.35}, "list_of_orders": [{"order": "parallel spins", "energy_meV_per_magnetic_atom": 0}, {"order": "no moments", "energy_meV_per_magnetic_atom": 15.3}]}, "structure": {"cell": {"a": 4.266, "b": 5.415, "c": 9.396}, "sites": [["V", "2a", 0, 0, 0], ["V", "2b", 0.5, 0, 0.3349], ["Ru", "2a", 0, 0, 0.498], ["Ru", "2b", 0.5, 0, 0.8365], ["Ru", "4d", 0, 0.2474, 0.2538], ["Ir", "4e", 0.5, 0.2483, 0.0826]], "relaxed_in": "r²SCAN", "starting_structure": "a calculated one from the Open Quantum Materials Database"}, "ground_state": {"method": "r²SCAN", "program": "dft", "energy_above_hull_meV_per_atom": 28}, "notes_on_the_results": {"notes": ["By their coarse meshes of k-points, the list's energies can be several meV off.", "Another structure of this formula, one from OQMD in space group P1, lies 21 meV per atom below the crystal.", "This is the lowest state found from 11 collinear starts. The list's distances and energies, per V, are from rougher runs with fewer k-points, on the structure relaxed from parallel spins. With the two compared states relaxed and with the full k-points, the best other state lies 13.7 meV per V higher."]}}